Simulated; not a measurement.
{"formula": "C2H6ClN3OS", "space_group": "P2_1/c", "property": "Bader charges", "method": {"name": "r²SCAN+rVV10, with Bader's analysis of the density", "program": "our DFT code", "known_error": "In our tests on over 100 crystals, our DFT code's and VASP's mean charges of an element differed by 0.01 e in the median, and by about 0.3 e at most, in perchlorates, where our DFT code's match a calculation with all the electrons."}, "notes": ["Sites are numbered by element in the order of the structure's list, and are given only where an element's atoms differ by 0.05 e or more.", "A Bader charge is not an oxidation state: in a salt it's usually smaller, and in an alloy it also counts how the atoms share the space.", "Our own script averages the atoms' charges, and gives any maximum of the density on a bond between two like atoms of a non-metal or metalloid to those atoms.", "The remaining notes are on the crystal's structure and ground state.", "In a crystal of molecules, the gap in r²SCAN+rVV10 was typically 35 to 45% narrower than by G₀W₀ in our tests."], "values": {"mean_charges_e": {"C": 0.79, "H": 0.49, "O": -1.25, "N": -0.98, "S": 0.41, "Cl": -0.76}, "charges_of_unlike_sites_e": {"C1": 1.07, "C2": 0.51, "H1": 0.51, "H2": 0.17, "H3": 0.51, "H4": 0.55, "H5": 0.61, "H6": 0.6, "N1": -1.31, "N2": -0.88, "N3": -0.74}, "mean_basin_volumes_Å3": {"C": 7.8, "H": 3.0, "O": 18.7, "N": 14.0, "S": 22.1, "Cl": 32.7}}, "structure": {"cell": {"a": 4.923, "b": 8.693, "c": 14.036, "beta": 97.53}, "sites": [["C", "4e", 0.0176, 0.211, 0.0517], ["C", "4e", 0.1296, 0.5339, 0.334], ["H", "4e", 0.0442, 0.1727, 0.429], ["H", "4e", 0.1592, 0.0344, 0.7718], ["H", "4e", 0.2932, 0.1259, 0.5278], ["H", "4e", 0.3155, 0.6394, 0.5453], ["H", "4e", 0.3321, 0.6912, 0.7203], ["H", "4e", 0.407, 0.6618, 0.1639], ["O", "4e", 0.2937, 0.745, 0.6589], ["N", "4e", 0.1278, 0.1883, 0.4984], ["N", "4e", 0.2075, 0.6284, 0.4777], ["N", "4e", 0.2932, 0.529, 0.4133], ["S", "4e", 0.1441, 0.1602, 0.1681], ["Cl", "4e", 0.3942, 0.5509, 0.8509]], "relaxed_in": "r²SCAN+rVV10", "starting_structure": "a measured one from the Crystallography Open Database"}, "ground_state": {"method": "r²SCAN+rVV10", "program": "our DFT code", "energy_above_hull_meV_per_atom": 189, "magnetic_order": "none"}, "run_times": {"this_property": ["Our DFT code, r²SCAN+rVV10 single point with Bader charges (56 atoms, 72 k-points): 32 s on 16 vCPUs (Intel Xeon)."]}}